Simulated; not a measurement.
{"formula": "C14H10", "space_group": "P2_1", "property": "relaxed structure and formation energy", "method": {"name": "r²SCAN+rVV10", "program": "dft", "known_error": "On molecular and organic crystals with hydrogen in our tests, none with a Hubbard U, it put 14 formation energies 0.1 eV per atom below their measured enthalpies, and made volumes 5% too small, on average. Its competing phases and elements may have used any of our builds. Put on one zero, their energies agreed within 0.13 meV per atom in nine of ten, but about one magnetic run in fifty ended in another state."}, "notes": ["The hull is built from a list of measured and predicted phases of these elements, in the same method. Most of those were relaxed by a learned potential and then loosely by DFT, which in a few left the potential's cell as it was.", "The formation energy leaves out zero-point energy, which matters with so much hydrogen.", "The cohesive energy is relative to free atoms, and not to free molecules.", "An organic compound can lie far above the hull and still keep, since its bonds change only over high barriers.", "The groups are judged by their atoms' distances, and leave out bonds to metals.", "A label such as C1 counts that element's sites, in the structure's order.", "The formation energy is relative to graphite and H₂ molecules.", "Our list of phases has no other structure of this formula, so none was compared.", "In a crystal of molecules, the gap in r²SCAN+rVV10 was typically 35 to 45% narrower than by G₀W₀ in our tests."], "structure": {"cell": {"a": 8.275, "b": 5.921, "c": 9.253, "beta": 96.74}, "sites": [["C", "2a", 0.0317, -0.009, 0.2318], ["C", "2a", 0.0714, 0.1604, 0.1362], ["C", "2a", 0.0906, 0, 0.3776], ["C", "2a", 0.1671, 0.3393, 0.189], ["C", "2a", 0.19, 0.1792, 0.4346], ["C", "2a", 0.2263, 0.3539, 0.3377], ["C", "2a", 0.2299, 0.0259, 0.6896], ["C", "2a", 0.2548, 0.1941, 0.5867], ["C", "2a", 0.2952, 0.0464, 0.8333], ["C", "2a", 0.322, 0.5425, 0.3916], ["C", "2a", 0.3484, 0.3869, 0.6353], ["C", "2a", 0.3795, 0.5594, 0.5346], ["C", "2a", 0.3871, 0.2374, 0.8806], ["C", "2a", 0.4126, 0.4048, 0.7826], ["H", "2a", 0.0267, 0.1505, 0.0214], ["H", "2a", 0.046, 0.3517, 0.8079], ["H", "2a", 0.0591, 0.8656, 0.4483], ["H", "2a", 0.1589, 0.8768, 0.6569], ["H", "2a", 0.199, 0.4726, 0.1169], ["H", "2a", 0.2733, 0.9147, 0.9102], ["H", "2a", 0.3477, 0.673, 0.3154], ["H", "2a", 0.4366, 0.2542, 0.9938], ["H", "2a", 0.451, 0.7044, 0.575], ["H", "2a", 0.4847, 0.553, 0.8161]], "relaxed_in": "r²SCAN+rVV10", "before_relaxation": {"source": "a measured one from the Crystallography Open Database", "space_group": "P2_1", "cell": {"a": 8.441, "b": 6.14, "c": 9.438, "beta": 97.96}, "sites": [["C", "2a", 0.0368, 0, 0.2352], ["C", "2a", 0.0751, 0.161, 0.145], ["C", "2a", 0.0945, 0.006, 0.3787], ["C", "2a", 0.1668, 0.3302, 0.1962], ["C", "2a", 0.1908, 0.176, 0.4361], ["C", "2a", 0.2263, 0.344, 0.3438], ["C", "2a", 0.2289, 0.03, 0.686], ["C", "2a", 0.2551, 0.1903, 0.5869], ["C", "2a", 0.2948, 0.05, 0.8272], ["C", "2a", 0.3205, 0.525, 0.3974], ["C", "2a", 0.3489, 0.374, 0.6351], ["C", "2a", 0.3783, 0.54, 0.5364], ["C", "2a", 0.3867, 0.23, 0.8754], ["C", "2a", 0.4122, 0.388, 0.7813], ["H", "2a", 0.031, 0.153, 0.046], ["H", "2a", 0.046, 0.392, 0.802], ["H", "2a", 0.072, 0.89, 0.452], ["H", "2a", 0.159, 0.922, 0.65], ["H", "2a", 0.195, 0.44, 0.137], ["H", "2a", 0.283, 0.922, 0.896], ["H", "2a", 0.337, 0.634, 0.324], ["H", "2a", 0.432, 0.238, 0.986], ["H", "2a", 0.441, 0.672, 0.575], ["H", "2a", 0.484, 0.531, 0.805]]}}, "values": {"formation_energy_eV_per_atom": 0.004, "energy_above_hull_meV_per_atom": 138, "cohesive_energy_eV_per_atom": 5.47, "band_gap_eV": 2.96, "gap_is_direct": true, "least_direct_gap_eV": 2.96, "density_g_per_cm3": 1.31, "volume_Å3_per_atom": 9.38, "magnetic_order": "none", "covalent_groups_of_non_metals_per_formula_unit": {"C14H10": 1}, "dimensions_of_bonding": 0, "is_polar": true, "nearest_neighbours_Å": {"C–H": 1.08, "C–C": 1.36}, "neighbours": {"C1, C2, C3, C4, C7, C9, C10, C12, C13 and C14": "1 H at 1.08 to 1.09 Å and 2 C at 1.36 to 1.43 Å (C–C–C 120 to 121°)", "C5, C6, C8 and C11": "3 C at 1.41 to 1.45 Å", "H1, H2, H3, H4, H5, H6, H7, H8, H9 and H10": "1 C at 1.08 to 1.09 Å"}, "lowest_mixture_of_other_formulas": [{"formula": "CH4", "space_group": "I-43m", "share_of_atoms": 0.521, "formation_energy_eV_per_atom": -0.258, "structure_is_from": "the Materials Project"}, {"formula": "C", "share_of_atoms": 0.479}], "energy_above_that_mixture_meV_per_atom": 138}, "measured": ["Measured at an unlisted temperature: a = 8.441 Å, b = 6.140 Å, c = 9.438 Å and β = 97.96° (Petricek et al., Acta Crystallographica B, 1990; COD 5000181). The relaxed volume is 7.1% smaller. In the measured cell, the relaxed fractional coordinates put every atom but H within 0.11 Å of its measured place, and every H within 0.32 Å. A measured place of H is often rough, above all where it was found with X-rays, which hardly see H and put it too near the atom that it is bonded to.", "Measured: formation enthalpy 110.4 kJ/mol (micro-combustion calorimetry).", "Measured: formation enthalpy 110.1 kJ/mol (298.15 K, combustion calorimetry).", "Measured: formation enthalpy 110.1 kJ/mol, or 0.04755 eV/atom (298.15 K, combustion calorimetry).", "Measured: volume 10.09 Å³/atom (diffraction)."], "notes_on_the_results": {"notes": ["DFT reaches this structure both by itself and after a learned potential has taken the relaxation's first steps. No distortion of lower symmetry was looked for, except any that an order of spins or orbitals brings, so the crystal may be unstable against one.", "Its volume ends 7% smaller than in the measured structure from which it began. The calculation leaves out thermal and zero-point expansion.", "The strongest bonds, judged by their lengths, form separate C₁₄H₁₀ groups, and the shortest contact between those is H–H at 2.16 Å. Between atoms other than H it is C–C at 3.31 Å.", "No moments survive from a start with parallel spins.", "The band gap is direct, at the zone-boundary point k = (0, 0, 0.5). Here k is in the reciprocal axes of the conventional cell."]}, "run_times": {"relaxation_and_ground_state": ["The learned potential PET-MAD, first guess at the structure, which DFT may not use (48 atoms): 35 s on 4 vCPUs (AMD EPYC).", "r²SCAN+rVV10 single point, 2 runs (48 atoms, spin-polarised): 13 s (18 k-points) and 17 s (24 k-points) on 16 vCPUs (AMD EPYC).", "r²SCAN+rVV10 relaxation, 4 runs (48 atoms): from 15 s to 20 s (both of those: 18 k-points, 7 steps) on 16 vCPUs (AMD EPYC), summing to 73 s.", "r²SCAN+rVV10 single point with band energies, 2 runs (48 atoms, 24 k-points): 14 s (bands at 17 k-points) and 24 s (bands at 73 k-points) on 16 vCPUs (AMD EPYC).", "Together these used 40 vCPU-minutes."]}}